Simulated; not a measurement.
{"formula": "La12GaSi5", "space_group": "Immm", "property": "Bader charges", "method": {"name": "r²SCAN, with Bader's analysis of the density", "program": "our DFT code", "known_error": "In our tests on over 100 crystals, our DFT code's and VASP's mean charges of an element differed by 0.01 e in the median, and by about 0.3 e at most, in perchlorates, where our DFT code's match a calculation with all the electrons."}, "notes": ["Sites are numbered by element in the order of the structure's list, and are given only where an element's atoms differ by 0.05 e or more.", "A Bader charge is not an oxidation state: in a salt it's usually smaller, and in an alloy it also counts how the atoms share the space.", "Our own script averages the atoms' charges, and gives any maximum of the density on a bond between two like atoms of a non-metal or metalloid to those atoms.", "Electrons between the atoms, as in an electride, count as an atom's unless the density has a maximum there."], "values": {"mean_charges_e": {"La": 0.85, "Ga": -2.01, "Si": -1.64}, "charges_of_unlike_sites_e": {"La1": 0.73, "La2": 0.92, "La3": 0.9, "Si1": -2.03, "Si2": -1.53, "Si3": -1.55}, "mean_basin_volumes_Å3": {"La": 29.3, "Ga": 40.6, "Si": 29.9}}, "structure": {"cell": {"a": 9.924, "b": 10.327, "c": 10.572}, "sites": [["La", "8l", 0, 0.198, 0.2564], ["La", "8m", 0.2874, 0, 0.1766], ["La", "8n", 0.2378, 0.3237, 0], ["Ga", "2a", 0, 0, 0], ["Si", "2c", 0.5, 0.5, 0], ["Si", "4h", 0, 0.38, 0.5], ["Si", "4j", 0.5, 0, 0.3879]], "relaxed_in": "r²SCAN", "starting_structure": "a calculated one from the Alexandria database"}, "ground_state": {"method": "r²SCAN", "program": "our DFT code", "energy_above_hull_meV_per_atom": 38, "magnetic_order": "none"}, "run_times": {"this_property": ["Our DFT code, r²SCAN single point with Bader charges (18 atoms, 192 k-points): 24 s on 16 vCPUs (AMD EPYC)."]}}